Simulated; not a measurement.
{"property": "formation energy and charge levels of a defect in a 2D semiconductor or insulator", "host": "monolayer SnSe₂ (1T)", "formula": "SnSe2", "defect": "an adatom of Cu", "symbol": "Cu_ad", "series": ["Adatoms on monolayer SnSe₂, with what is put in changing", "Monolayers with Cu as an adatom, with the host changing"], "method": "Plane-wave PAW DFT in our DFT code, on a free-standing monolayer that repeats only in its plane, with no symmetry and no vibrations. r²SCAN+rVV10 made 74 rough relaxations in a cell of 36 sites at one k-point, from different sites, remade bonds, random moves and net spins, and from the lowest neutral shapes among 120 relaxations in a learned potential. The search had no starts from the learned potential PET-MAD. In 3,051 other cases its starts gave a neutral form over 0.1 eV (4% of a typical gap) below the other first starts' in 1.0%, and such a form of another defect in 2.4%. That test covered only neutral states. r²SCAN+rVV10 relaxed the lowest few at each charge in the main cell of 108 sites at Γ, and HSE06, which has no dispersion here, relaxed the lowest few of those, and each charge's shape at the next. r²SCAN+rVV10 also tried HSE06's lowest. rev-vdW-DF2 relaxed only r²SCAN+rVV10's lowest, or failing that HSE06's. Each of these three functionals has its own lattice, which is held. Forces were brought under 0.025 eV/Å. The charges from −2 to +2 were tried. The screened hybrid is a single point on HSE06's structure. It is r²SCAN with a share of exact exchange that follows the sheet's calculated screening, from 10% at short range to 100% at long range. Spin–orbit coupling is only in the values that name it, which are single points with any moment along the normal. Each listed charge's lowest state in the main cell was tested by our DFT code's search for lower electronic states. A charged cell is corrected to a lone defect by our own form of the dielectric-slab correction (after Komsa and others, Phys. Rev. X 4, 031044), with r²SCAN+rVV10's static polarisabilities and the far atoms' potentials.", "lab_check_and_known_error": "This kind missed its lab check for levels, sites and ionisation energies, and passed it for the type of doping. The levels were measured by tunnelling in Mo and W dichalcogenides on substrates, while these sheets are free, and are themselves uncertain by 0.1 to 0.35 eV. With spin–orbit shifts added, HSE06's one-electron levels missed 21 measured depths by 0.30 eV on average (14% of the gap, against a mark of 10%), mostly by being shallower, and ordered 87% of clearly different pairs rightly. Its charge transition levels missed 12 by 0.29 eV (15%), the screened hybrid's by 0.27 (14%), and both ordered only 55% rightly. HSE06 had the measured type of doping in 24 of 26 cases, and the site, shape or spin in 10 of 14, some of them measured on thicker crystals, and two hosts' ionisation energies missed by 3% on average. Before doubtful measurements were set aside those were 25 of 29, 10 of 15 and, for three hosts, 6%. No formation energy was checked against a measurement. In r²SCAN+rVV10, and mostly in Mo and W dichalcogenides, a cell about twice as large moved formation energies and levels by 0.02 eV on average (under 1% of the mean energy or gap), though a shallow carrier's can move by 0.2. In that functional VASP repeated 49 formation energies to 0.02 eV on average (0.7% of their mean size), and 99 levels to under 0.01 eV (0.3% of the gap). In 59 cases from across this kind, a search with three times the starts found an HSE06 state that was over 0.1 eV lower (4% of a typical gap) at 10 of 195 charges, by up to 0.85 eV, though at none in a Mo or W dichalcogenide.", "definitions": "A defect counts as named while its guests stay near their sites and no other atom leaves its own by most of a bond. Other defects of the same atoms, such as swaps, weren't searched in full. Charge transition levels are thermodynamic, between the lowest shapes and spins found at each charge, and include the weakly screened energy of charging a sheet in vacuum. Of the band gaps, only the screened hybrid's and G₀W₀'s have that energy too, so a level just beyond another method's edge (a negative depth) can be inside a free sheet's gap. The screened hybrid's depths can be a few tenths of an eV too large, as its gap is mostly wider than G₀W₀'s and lacks spin–orbit coupling. A substrate or a dielectric would narrow the gap, and make donors and acceptors shallower. A carrier spreads over the cell if its mean weight on the outer half of the atoms is over 60% of that on all. A charge that is only such a carrier isn't counted, and a method that doesn't hold a charge has no value for its levels. A defect that is positive at mid-gap acts as a donor, and one that is negative as an acceptor, while a neutral one may still be a deep trap. There two charges are given where a level lies within 0.1 eV, and a neutral defect's spread carrier counts as given up. The screening length is 2π times the in-plane polarisability. One-electron levels are Kohn–Sham eigenvalues above that method's valence band, aligned by the far atoms with no charge correction. They're among the ten bands on either side of the last filled one, less those that spread over the cell. Without spin or spin–orbit coupling each holds two electrons. HSE06's solid reservoirs have r²SCAN+rVV10's cells, which are scaled to its own minimum unless they hold layers, chains or molecules. In a limit that is rich in one of the host's elements, the monolayer sets the other's, and no further compound is considered. A method in which the monolayer is unstable against its elements has no such limits. Heights count from the bent sheet, and nearest atoms are in Å from the defect's middle, with z along the normal. Moments are Hirshfeld's. A small v is a vacancy.", "notes": ["In HSE06 the level to the charge +2 lies well inside the valence band, and isn't listed.", "At the charge -2, r²SCAN+rVV10 didn't hold a further electron at the defect."], "host_values": {"lattice_constants_Å": {"HSE06": [3.823], "r²SCAN+rVV10": [3.815], "rev-vdW-DF2": [3.848]}, "bonds_in_HSE06_Å": {"Sn–Se": [2.7]}, "band_gap_eV": {"HSE06": 1.52, "screened hybrid": 2.36, "r²SCAN+rVV10": 1.1, "rev-vdW-DF2": 0.71, "r²SCAN+rVV10 with spin–orbit coupling": 1.08, "G₀W₀ from r²SCAN, on HSE06's structure": 2.19}, "valence_band_from_the_vacuum_eV": {"HSE06": -6.58, "screened hybrid": -7.05, "r²SCAN+rVV10": -6.34, "rev-vdW-DF2": -6.17, "r²SCAN+rVV10 with spin–orbit coupling": -6.29}, "static_screening_length_in_r²SCAN+rVV10_Å": 57.8, "carriers_trapped_by_the_perfect_sheet": {"about": "In the same cells and methods, the sheet with no defect was searched for a pair of holes or of electrons that traps itself, from joined atoms and broken bonds, and in HSE06 for a single carrier, from a few distortions. A positive depth means that they are lower trapped than in the band, and a negative one that the state is metastable. No barrier to trapping was calculated, and none of this was checked against a measurement.", "states": [{"carriers": "two holes", "structure_in_HSE06": "Of the host's atoms, these have drawn together: Se–Se from 3.82 to 2.39 Å. Of the host's atoms, these have drawn apart: Se–Sn from 2.70 to 3.85 Å (×2). The sheet bends by 0.2 Å across the cell.", "transition": "(+2/0)", "above_the_valence_band_eV": {"HSE06": -0.08, "screened hybrid": 0.24, "r²SCAN+rVV10": -0.44}}]}, "formation_energy_eV_per_formula_unit": {"HSE06": -1.22, "r²SCAN+rVV10": -1.11, "rev-vdW-DF2": -0.81}}, "formation_energy_when_neutral_eV": {"caution": "Some of these results are doubtful; see the notes after them.", "from fcc Cu": {"HSE06": 0.44, "r²SCAN+rVV10": 0.6, "rev-vdW-DF2": 0.33}, "notes_on_the_results": {"caution": ["At the charge 0 the adatom has sunk in and pushed the atom under it towards the other face, nearly as a split interstitial, so this isn't a plain adatom's value."]}}, "energy_released_as_the_free_neutral_atom_joins_the_sheet_eV": {"HSE06": 2.64, "r²SCAN+rVV10": 3.53, "rev-vdW-DF2": 3.26}, "charge_with_the_Fermi_level_at_mid_gap": {"HSE06": "+1", "screened hybrid": "+1", "r²SCAN+rVV10": "+1 or 0", "rev-vdW-DF2": "0"}, "charges_stable_within_the_gap": {"HSE06": [1, 0], "screened hybrid": [1, 0, -1]}, "charge_transition_levels": [{"transition": "(+1/0)", "caution": "Some of these results are doubtful; see the notes after them.", "from_the_vacuum_eV": {"HSE06": -5.66, "screened hybrid": -5.76, "r²SCAN+rVV10": -5.79, "rev-vdW-DF2": -5.92, "r²SCAN+rVV10 with spin–orbit coupling": -5.78}, "above_the_valence_band_eV": {"HSE06": 0.92, "screened hybrid": 1.29, "r²SCAN+rVV10": 0.55, "rev-vdW-DF2": 0.25, "r²SCAN+rVV10 with spin–orbit coupling": 0.52}, "below_the_conduction_band_eV": {"HSE06": 0.6, "screened hybrid": 1.07, "r²SCAN+rVV10": 0.56, "rev-vdW-DF2": 0.46, "r²SCAN+rVV10 with spin–orbit coupling": 0.56}, "notes_on_the_results": {"caution": ["At the charges +1 and 0 the adatom has sunk in and pushed the atom under it towards the other face, nearly as a split interstitial, so this isn't a plain adatom's value."]}}, {"transition": "(0/-1)", "caution": "Some of these results are doubtful; see the notes after them.", "from_the_vacuum_eV": {"HSE06": -5.04, "screened hybrid": -5.04, "r²SCAN+rVV10": -5.16, "rev-vdW-DF2": -5.38, "r²SCAN+rVV10 with spin–orbit coupling": -5.15}, "above_the_valence_band_eV": {"HSE06": 1.53, "screened hybrid": 2.0, "r²SCAN+rVV10": 1.17, "rev-vdW-DF2": 0.79, "r²SCAN+rVV10 with spin–orbit coupling": 1.15}, "below_the_conduction_band_eV": {"HSE06": -0.01, "screened hybrid": 0.36, "r²SCAN+rVV10": -0.07, "rev-vdW-DF2": -0.08, "r²SCAN+rVV10 with spin–orbit coupling": -0.07}, "notes_on_the_results": {"caution": ["The defect overlaps its images, so this value depends on the cell's size. In r²SCAN+rVV10 it moves by +0.19 eV from Γ to the zone's boundary. At the charges 0 and -1 the adatom has sunk in and pushed the atom under it towards the other face, nearly as a split interstitial, so this isn't a plain adatom's value."]}}], "agreement_of_the_methods": "HSE06, r²SCAN+rVV10 and rev-vdW-DF2 agree on the sign of the formation energy from the elements, and span 0.27 eV, or 45% of the largest. HSE06, screened hybrid, r²SCAN+rVV10 and rev-vdW-DF2 disagree on its charge at mid-gap, though a level lies close to there. From the vacuum, the 4 functionals' (+1/0) levels span 0.26 eV, or 17% of HSE06's gap. From the vacuum, the 4 functionals' (0/-1) levels span 0.34 eV, or 22% of HSE06's gap.", "states": [{"charge": 1, "method": "HSE06", "net_spin_μB": 0, "structure": "One Cu lies 0.27 Å beyond the sheet's outer plane of atoms, in line with a site of Sn along the normal, with 3 Se at 2.32 (×2) and 2.41 Å and 1 Sn at 2.62 Å. Of the host's atoms, these have drawn apart: Se–Sn from 2.70 to 3.64 Å (×2). The sheet bends by 0.2 Å across the cell.", "Bader_charges_e": ["Cu +0.32"], "one_electron_levels_in_the_gap_eV": {"HSE06": [], "r²SCAN+rVV10 with spin–orbit coupling": ["0.91 (×2): empty"]}, "charge_correction_eV": 0.57, "nearest_atoms": ["Cu 0.00 0.00 1.76", "Se -0.30 2.31 1.76", "Se 1.85 -1.41 1.76", "Se -2.04 -1.18 1.24", "Sn -0.46 -0.27 -0.81", "Se 1.68 0.97 -1.47", "Sn 3.61 -0.18 0.20", "Sn 1.64 3.22 0.20", "Se 3.56 2.05 1.70"], "next_states_found": [{"higher_by_eV": {"HSE06": 0.07}, "net_spin_μB": 0, "structure": "One Cu lies 0.26 Å beyond the sheet's outer plane of atoms, in line with a site of Sn along the normal, with 3 Se at 2.34 Å and 1 Sn at 2.50 Å. Of the host's atoms, these have drawn apart: Se–Sn from 2.70 to 3.29 Å, Se–Sn from 2.70 to 3.31 Å and Se–Sn from 2.70 to 3.33 Å."}]}, {"charge": 0, "method": "HSE06", "net_spin_μB": 1, "structure": "One Cu lies 0.19 Å beyond the sheet's outer plane of atoms, in line with a site of Sn along the normal, with 3 Se at 2.37 Å and 1 Sn at 2.51 Å. Of the host's atoms, these have drawn apart: Se–Sn from 2.70 to 3.42 Å (×3).", "largest_moments_μB": ["Sn 0.17", "Cu 0.15", "Se 0.08", "Se 0.08", "Se 0.08"], "Bader_charges_e": ["Cu +0.30"], "one_electron_levels_in_the_gap_eV": {"HSE06": ["0.92: up, filled, 60% on Se, 29% on Sn, 11% on Cu", "1.39: down, empty, 62% on Se, 31% on Sn, 6% on Cu"], "r²SCAN+rVV10 with spin–orbit coupling": ["0.08 (×2): filled", "0.10: filled", "0.75: filled", "0.92: empty"]}, "nearest_atoms": ["Cu 0.00 0.00 1.66", "Se 2.05 -1.18 1.62", "Se -2.05 -1.18 1.62", "Se 0.00 2.37 1.62", "Sn 0.00 0.00 -0.85", "Sn 1.93 -3.32 0.02", "Sn 3.85 -0.01 0.02", "Se 2.10 1.22 -1.74", "Sn -1.94 -3.32 0.02", "Se 0.00 -2.43 -1.75", "Sn 1.91 3.34 0.02", "Sn -1.92 3.34 0.02", "Sn -3.85 -0.01 0.02", "Se -2.11 1.22 -1.75"]}, {"charge": -1, "method": "HSE06", "net_spin_μB": 0, "structure": "One Cu lies 0.19 Å beyond the sheet's outer plane of atoms, in line with a site of Sn along the normal, with 3 Se at 2.38 Å and 1 Sn at 2.51 Å. Of the host's atoms, these have drawn apart: Se–Sn from 2.70 to 3.44 Å (×3).", "Bader_charges_e": ["Cu +0.29"], "one_electron_levels_in_the_gap_eV": {"HSE06": ["0.12 (×2): filled, 83% on Se, 9% on Cu, 8% on Sn", "1.08: filled, 61% on Se, 29% on Sn, 10% on Cu"], "r²SCAN+rVV10 with spin–orbit coupling": ["0.10 (×2): filled", "0.14 (×2): filled", "0.83 (×2): filled"]}, "charge_correction_eV": 0.51, "nearest_atoms": ["Cu 0.00 0.00 1.64", "Se 2.06 -1.19 1.61", "Se 0.00 2.38 1.61", "Se -2.06 -1.19 1.61", "Sn 0.00 0.00 -0.87", "Sn 1.92 -3.31 0.00", "Sn -1.92 -3.31 0.00", "Sn 3.83 -0.01 -0.01", "Sn 1.91 3.32 0.00", "Sn -3.83 -0.01 0.00", "Sn -1.91 3.32 -0.01"]}], "lowest_neutral_shapes_of_the_search": [{"method": "r²SCAN+rVV10, roughly, in the small cell", "above_the_lowest_eV": 0.0, "net_spin_μB": 1, "structure": "One Cu lies 0.10 Å beyond the sheet's outer plane of atoms, in line with a site of Sn along the normal, with 3 Se at 2.34 Å and 1 Sn at 2.49 Å. Of the host's atoms, these have drawn apart: Se–Sn from 2.71 to 3.46 Å (×2) and Se–Sn from 2.71 to 3.48 Å."}, {"method": "r²SCAN+rVV10, roughly, in the small cell", "above_the_lowest_eV": 0.73, "net_spin_μB": 1, "structure": "One Cu lies 1.02 Å beyond the sheet's outer plane of atoms, in line with a site of Se on the sheet's far side along the normal, with 3 Se at 2.36 and 2.38 (×2) Å."}], "run_times": ["r²SCAN+rVV10 single point in our DFT code (36 atoms): 18 s on 4 vCPUs (AMD EPYC).", "r²SCAN+rVV10 rough relaxations of the search, up to eight in turn, in our DFT code, 14 runs (37 atoms): 64 to 1,383 s each on 4 vCPUs (AMD EPYC 9755).", "relaxations with a learned potential, and not DFT (37 atoms): 3 s on one shared H100.", "r²SCAN+rVV10 single point in our DFT code, 6 runs (108 to 109 atoms): 45 to 197 s each on 16 vCPUs (AMD EPYC, AMD EPYC 9755).", "r²SCAN+rVV10 relaxation in our DFT code, 9 runs (109 atoms): 231 to 525 s each on 16 vCPUs (AMD EPYC 9755, Intel Xeon 6975P-C).", "HSE06 single point in our DFT code (108 atoms): 14 s on one H200.", "HSE06 relaxation in our DFT code, 10 runs (109 atoms): 16 to 73 s each on one H100.", "HSE06 search for a lower electronic state in our DFT code, 5 runs (109 atoms): 43 to 70 s each on one H100.", "r²SCAN+rVV10 search for a lower electronic state in our DFT code, 4 runs (109 atoms): 381 to 424 s each on 16 vCPUs (AMD EPYC 9755, Intel Xeon 6975P-C).", "screened hybrid single point in our DFT code (108 atoms): 36 s on one H200.", "screened hybrid single point with a search for a lower electronic state in our DFT code, 4 runs (109 atoms): 58 to 126 s each on one H100.", "rev-vdW-DF2 single point in our DFT code (108 atoms): 47 s on 16 vCPUs (AMD EPYC).", "rev-vdW-DF2 relaxation with a search for a lower electronic state in our DFT code, 4 runs (109 atoms): 107 to 517 s each on 16 vCPUs (AMD EPYC 9755, Intel Xeon 6975P-C).", "r²SCAN+rVV10 spin–orbit single point in our DFT code (108 atoms): 14 s on one H200.", "r²SCAN+rVV10 spin–orbit single point with a search for a lower electronic state in our DFT code, 4 runs (109 atoms): 23 to 46 s each on one H100."]}